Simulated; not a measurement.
{"formula": "W3MoS8", "space_group": "P-6m2", "property": "Pockels effect", "method": {"name": "r²SCAN perturbation theory for χ⁽²⁾, the Raman tensors and the Born charges, and r²SCAN+rVV10 finite displacements for the vibrations at Γ, in a clamped cell at 0 K and at low optical frequency", "program": "The DFT code, with our own scripts for combining those by Veithen, Gonze and Ghosez's formula", "known_error": "In our tests on three crystals whose gaps in r²SCAN are under 1.5 eV, CdSe's r was 0.9 times the measured one, GaAs's 1.4 times, and CuCl's had the wrong sign."}, "notes": ["r is in Voigt's notation, with x along a and z along c. Symmetry gives the entries that aren't listed, and all change sign in the inverted crystal.", "Each largest value is over all polarisations of the light and directions of the field. The field's sense, which isn't given, is the one that makes r positive, and its parts' signs follow that.", "A field E changes the refractive index n by −n³rE/2.", "The values leave out spin–orbit coupling."], "caution": "The crystal's structure or ground state is in some doubt; see the notes after the results.", "values": {"largest_r_pm_per_V": 0.09, "largest_n3r_pm_per_V": 4.64, "largest_n3r_over_the_permittivity_along_the_field_pm_per_V": 0.35, "of_the_largest_r": {"light_polarised": "along a", "field": "at θ = 90° from z and φ = 90° from x", "electrons_part_pm_per_V": 0.11, "ions_part_pm_per_V": -0.02, "clamped_permittivity_along_the_field": 13.7, "vibrations_that_give_most": [{"frequency_cm-1": 384, "part_pm_per_V": -0.03, "kinetic_energy": "60% on S and 40% on Mo"}, {"frequency_cm-1": 356, "part_pm_per_V": 0.01, "kinetic_energy": "74% on S and 26% on W"}]}, "of_the_largest_n3r_over_the_permittivity": {"light_polarised": "along a", "field": "at θ = 56° from z and φ = 90° from x", "refractive_index": 3.682, "r_pm_per_V": 0.08, "electrons_part_pm_per_V": 0.09, "ions_part_pm_per_V": -0.01, "clamped_permittivity_along_the_field": 11.1, "vibrations_that_give_most": [{"frequency_cm-1": 384, "part_pm_per_V": -0.03, "kinetic_energy": "60% on S and 40% on Mo"}, {"frequency_cm-1": 356, "part_pm_per_V": 0.01, "kinetic_energy": "74% on S and 26% on W"}]}, "r_pm_per_V": {"r22": -0.09}, "electrons_parts_pm_per_V": {"r22": -0.11}, "ions_parts_pm_per_V": {"r22": 0.02}, "refractive_indices_for_light_polarised": {"across c": 3.682, "along c": 2.349}}, "structure": {"cell": {"a": 3.171, "c": 24.954}, "sites": [["W", "1a", 0, 0, 0], ["W", "2h", "1/3", "2/3", 0.2503], ["Mo", "1b", 0, 0, 0.5], ["S", "2g", 0, 0, 0.1877], ["S", "2g", 0, 0, 0.3129], ["S", "2h", "1/3", "2/3", 0.0626], ["S", "2h", "1/3", "2/3", 0.4376]], "relaxed_in": "r²SCAN+rVV10", "starting_structure": "an ordered model of a disordered alloy, made by putting other elements into a structure from the Materials Project or the Crystallography Open Database and relaxing it with the learned potential PET-OMat"}, "ground_state": {"method": "r²SCAN+rVV10", "program": "dft", "energy_above_hull_meV_per_atom": 0, "magnetic_order": "none"}, "notes_on_the_results": {"notes": ["The electrons' response keeps r²SCAN's own gap, which is about 1.2 eV on its k-mesh, though a mesh can miss the band edges. The cell is clamped, as above its acoustic resonances, so the part that a piezoelectric strain adds is left out.", "The product n³r is largest for about the same light and field as r.", "The remaining notes are on the crystal's structure and ground state.", "At its size, the gap in r²SCAN+rVV10 is typically 20 to 40% too narrow, by our tests, and can be under half the real one."]}, "run_times": {"this_property": ["r²SCAN DFPT Raman tensors and χ⁽²⁾ with their ground state (12 atoms, 49 k-points, 288-point k-mesh for the density and further k-points of its own for the field's response): 1.9 min on 16 vCPUs (AMD EPYC).", "r²SCAN+rVV10 finite-difference Γ-point phonons with their ground state (12 atoms, 162 k-points): 67 s on 16 vCPUs (AMD EPYC).", "r²SCAN DFPT permittivity and Born charges with their ground state (12 atoms, 162 k-points, 162-point k-mesh for the density and further k-points of its own for the field's response): 30 s on 16 vCPUs (AMD EPYC).", "Together these used 55 vCPU-minutes."]}}